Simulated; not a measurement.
{"formula": "Cs3Pu2ZrTe6", "space_group": "C2/m", "property": "refractive index and optical absorption", "method": {"name": "r²SCAN+rVV10 by independent particles, moved to HSE06's gap, without excitons, local fields, phonons or spin–orbit coupling", "program": "dft", "known_error": "We have no test on magnets, and in our tests on 54 other crystals with direct gaps over 1.2 eV, it missed the refractive index measured below the gap by 3% on average."}, "notes": ["Spin–orbit coupling, which is left out, splits a partly filled f shell, and may change the gap and this spectrum markedly.", "The onsets share the error of HSE06's gap. We have no test on such magnets, and in our tests on four magnetic dioxides of actinides HSE06 missed the measured gap by 0.3 eV on average.", "The remaining notes are on the crystal's structure and ground state.", "A partly filled 5f shell has several states in r²SCAN, and a calculation can end in one that is up to 0.1 eV per atom above the lowest, with another gap and another ranking of the magnetic orders.", "r²SCAN+rVV10 can choose the wrong magnetic order, or give one to a crystal that really has none."], "caution": "Some of these results are doubtful; see the notes after them.", "values": {"refractive_index_at_long_wavelengths": 3.28, "electronic_permittivity": 10.7, "refractive_index_at_589_nm": 2.71, "refractive_index_at_589_nm_by_polarisation": {"at 37° from b": 2.55, "at 20° from c": 2.78, "at 52° from a": 2.84}, "birefringence_at_long_wavelengths": 1.571, "birefringence_at_589_nm": 0.298, "abbe_number": null, "onset_of_direct_absorption_at_1_per_μm_eV": 0.6, "onset_above_band_gap_eV": 0.01, "onset_of_direct_absorption_at_10_per_μm_eV": 0.64, "direct_absorption_at_589_nm_per_μm": 10, "efficiency_of_an_ideal_solar_cell_0.5_μm_thick_by_direct_absorption_percent": 18.7}, "structure": {"cell": {"a": 7.762, "b": 13.575, "c": 9.242, "beta": 106.61}, "sites": [["Cs", "2a", 0, 0, 0], ["Cs", "4g", 0, 0.3256, 0], ["Pu", "4h", 0, 0.1642, 0.5], ["Zr", "2d", 0, 0.5, 0.5], ["Te", "4i", 0.2508, 0, 0.6954], ["Te", "8j", 0.2198, 0.3429, 0.69]], "relaxed_in": "r²SCAN+rVV10", "starting_structure": "a calculated one from the Alexandria database"}, "ground_state": {"method": "r²SCAN+rVV10", "program": "dft", "energy_above_hull_meV_per_atom": 17, "magnetic_order": "antiferromagnetic"}, "notes_on_the_results": {"notes": ["Every transition is moved up by 0.37 eV, which makes the least direct gap 0.60 eV, as in HSE06. That is also its band gap.", "The transition across r²SCAN+rVV10's least direct gap is weak: its Kane energy 2|p|²/m is 0.02 eV, as a mean over polarisations. No transition at that point up to 3.0 eV higher has a mean Kane energy of 1 eV. But absorption is strong just above that gap, so the transition across the least direct gap doesn't describe the edge.", "Some polarisation reaches 1 per μm at 0.60 eV, and at 1.06 eV all of them do, a spread of 0.45 eV. The first polarisation lies at 29° from a and the last at 17° from c, 89° apart.", "Up to 8 eV, the mean ε₂, smoothed by 0.1 eV, has peaks of 12 at 0.7 eV, 2.9 at 2.0 eV, 6.2 at 3.1 eV and 7.2 at 6.7 eV.", "Light of 589 nm lies above the direct gap, so the index there is the real part of a complex one, which we haven't tested and which can change fast with the wavelength. The mean index rises by 0.2920 from 656 to 486 nm, for an Abbe number of 5.9, which doesn't count, since the crystal absorbs at or near those wavelengths.", "Sunlight (AM1.5G) offers 62.2 mA/cm² above the band gap of 0.60 eV, of which a film 500 nm thick on a mirror, with no reflection at its front, absorbs 61.4. With only the radiative loss of a perfect absorber with that gap, a film's efficiency would be 18.7%. That is as uncertain as the absorption near the edge.", "The shift exceeds the gap that it corrects, so the strength of the absorption near the edge is uncertain. Where that absorption is strong, the index is uncertain too, even at long wavelengths. In a magnet one shift for all transitions is crude, and those within an ion's own shell, which colour many such crystals, are missing. Its magnetic order, with its orbitals, has less symmetry than the given structure, and so adds to any difference between polarisations. Domains, or warmth, would average that part out. With Pu, spin–orbit coupling could lower the edge by anything from almost nothing to about 1.2 eV, and no value from this spectrum is corrected for that. If p, d or f levels of Pu and Te form a band edge, spin–orbit coupling mixes them, which can brighten a weak or forbidden transition, though not one that parity forbids, and can shrink the spread between polarisations. r²SCAN+rVV10 misplaces the f levels of Pu, so the transitions from or to them are unreliable.", "The remaining notes are on the crystal's structure and ground state.", "The ground state's moments on plutonium are the spins alone, without the orbital moments that spin–orbit coupling brings. The real moments on plutonium, and their order, may be quite different, or they may vanish.", "In its magnetic order, a distortion strains the crystal by up to 1.1% and shifts atoms by up to 0.03 Å, which is averaged out in the structure that is given.", "The ground state's band edges weren't searched for again with spin–orbit coupling, so its gap with that may be too wide.", "In r²SCAN+rVV10, a gap as narrow as this crystal's is often half the real one, or less."]}, "run_times": {"this_property": ["HSE06 single point with band energies, 3 runs (24 atoms, 6 k-points, spin-polarised): from 1.8 h (bands at 10 k-points) to 2.6 h (bands at 7 k-points) on 32 vCPUs (Intel Xeon), summing to 7.0 h.", "PBEsol+U single point (24 atoms, 4 k-points, spin-polarised): 9.0 min on 4 vCPUs (Intel Xeon).", "PBEsol+U single point (24 atoms, 4 k-points, spin-polarised): 2.6 min on 16 vCPUs (Intel Xeon).", "PBEsol+U search for the lowest filling of the orbitals (24 atoms, 4 k-points, spin-polarised, light settings): 19 min on 16 vCPUs (Intel Xeon).", "HSE06 single point with band energies, with its SCF unconverged (24 atoms, 6 k-points, bands at 10 k-points, spin-polarised): 5.4 min on 32 vCPUs (Intel Xeon).", "r²SCAN+rVV10 single point with independent-particle optics, with its SCF unconverged, 4 runs (24 atoms, 60 k-points, spin-polarised): from 9.8 min (1 k-point for the optics, 91 empty bands) to 35 min (214 empty bands) on 16 vCPUs (Intel Xeon), summing to 90 min.", "r²SCAN+rVV10 single point with independent-particle optics, 2 runs (24 atoms, 60 k-points, spin-polarised): 19 min (1 k-point for the optics, 91 empty bands) and 2.2 h (214 empty bands, k·p interpolation between the k-points) on 32 vCPUs (Intel Xeon).", "Together these used 336 vCPU-hours."]}}